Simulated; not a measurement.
{"formula": "KNiPaS4", "space_group": "P-1", "property": "effective masses", "method": {"name": "r²SCAN without spin–orbit coupling or phonons, as the bare bands' conductivity masses, averaged over each edge's carriers at 300 K", "program": "The DFT code and BoltzTraP2 26.3.1"}, "notes": ["A carrier's mass is the harmonic mean over directions.", "The distance to the next band is the least at one k-point, among the states within 0.1 eV of the edge.", "The moments are held in their order, which a real crystal may have lost at 300 K. Another order, even of nearly the same energy, can halve or double a heavy mass.", "Values are capped at 50 mₑ. A heavier mass is only rough, and the interpolation's noise can make it far too light.", "In reality an actinide's 5f bands are much changed by spin–orbit coupling and by correlation, which are left out, so the figures for any edge that is made of them are only a rough guide.", "The remaining notes are on the crystal's structure and ground state.", "Few compounds of Pa have been made, so a missing competing phase is likelier than usual.", "r²SCAN can choose the wrong magnetic order, or give one to a crystal that really has none."], "caution": "Some of these results are doubtful; see the notes after them.", "structure": {"cell": {"a": 6.493, "b": 6.548, "c": 8.647, "alpha": 87.81, "beta": 71.27, "gamma": 80.26}, "sites": [["K", "2i", 0.2442, 0.2414, 0.4476], ["Ni", "2i", 0.2439, 0.7346, 0.1675], ["Pa", "2i", 0.2348, 0.197, 0.9432], ["S", "2i", 0.0186, 0.5077, 0.1849], ["S", "2i", 0.024, 0.9834, 0.79], ["S", "2i", 0.4535, 0.7459, 0.3241], ["S", "2i", 0.4581, 0.7891, 0.9135]], "relaxed_in": "r²SCAN", "starting_structure": "a calculated one from the Alexandria database"}, "values": {"electron_mass_mₑ": 21, "electron_masses_by_direction_mₑ": {"at 6° from a": 9.5, "at 17° from the normal to the ac plane": 44, "at 16° from the normal to the ab plane": "over 50"}, "electron_density_of_states_mass_mₑ": 11, "effective_density_of_conduction_states_at_300_K_per_cm3": 9.6e+20, "distance_to_the_next_conduction_band_of_its_spin_eV": 0.04, "hole_mass_mₑ": 3.0, "hole_masses_by_direction_mₑ": {"at 14° from b": 1.3, "at 24° from a": 4.4, "at 4° from the normal to the ab plane": "over 50"}, "hole_density_of_states_mass_mₑ": 6.2, "effective_density_of_valence_states_at_300_K_per_cm3": 3.9e+20, "distance_to_the_next_valence_band_of_its_spin_eV": 0.03}, "ground_state": {"method": "r²SCAN", "program": "dft", "energy_above_hull_meV_per_atom": 42, "magnetic_order": "antiferromagnetic"}, "notes_on_the_results": {"notes": ["Electrons: 9.48 mₑ at 6° from a, 44.3 at 17° from the normal to the ac plane and 73 at 16° from the normal to the ab plane, with a harmonic mean of 21.2. Their density-of-states mass, with all bands and valleys, is 11.3 mₑ. At the edge's own wavevector, the next band of its spin lies 0.11 eV higher. Among the states within 0.1 eV of the edge, that vertical distance falls to about 0.04 eV.", "Holes: 1.32 mₑ at 14° from b, 4.37 at 24° from a and 75 at 4° from the normal to the ab plane, with a harmonic mean of 3.00. Their density-of-states mass, with all bands and valleys, is 6.22 mₑ. At the edge's own wavevector, the next band of its spin lies 0.10 eV lower. Among the states within 0.1 eV of the edge, that vertical distance falls to about 0.03 eV.", "The gap of these bands, 0.85 eV, is well under HSE06's, 2.14, but HSE06 can overstate the gaps of such compounds, so either may be the nearer.", "The magnetic cell is twice as large as the crystal's primitive cell. That folds the bands, so the next band can be the same one, brought from another wavevector.", "The remaining notes are on the crystal's structure and ground state.", "The crystal's relaxation began in space group P2_1/m with 14 atoms in the primitive cell, and didn't keep that symmetry.", "Without a U, the gap in r²SCAN of a compound with moments on an open d shell can be several times too narrow."], "on_the_method": {"known_error": "We have no test on magnets or on bands as narrow as its electrons' and holes', whose masses depend strongly on the functional, and whose real carriers often hop as small polarons."}}, "run_times": {"this_property": ["r²SCAN single point with band energies, 5 runs (28 atoms, 72 k-points, spin-polarised): from 94 s (bands at 51 k-points) to 6.7 min (bands at 320 k-points) on 16 vCPUs, summing to 18 min.", "BoltzTraP2, band interpolation and Boltzmann transport (28 atoms, 22 bands, 579 irreducible k-points): 9 s on 4 vCPUs (Intel Xeon).", "Together these used 4.8 vCPU-hours."]}}